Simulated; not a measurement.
{"formula": "Sn3WO6", "space_group": "C2/c", "property": "electric field gradients and quadrupole couplings", "method": {"name": "r²SCAN+rVV10", "program": "dft", "known_error": "In our tests on 74 crystals, 83 quadrupole couplings of various elements lay typically 10% from the measured ones, and within 25% four times in five, though small ones can be far off."}, "notes": ["The gradients are for atoms at rest. Vzz is the tensor's principal value of largest size. A coupling is the size of eQVzz/h, for the isotope's tabulated quadrupole moment Q (Stone, IAEA, INDC(NDS)-0833, 2021). A site's number counts its element's sites in the structure's order.", "Spin–orbit coupling is left out, which can move the gradients at and beside Sn and W. In our tests it moved some heavy elements' by next to nothing, and Bi's in Bi₂Se₃ by over half.", "We haven't compared a gradient at W with measurement, so the known error doesn't cover it.", "The remaining notes are on the crystal's structure and ground state.", "The gap in r²SCAN+rVV10 is typically 20 to 30% too narrow, by our tests."], "caution": "Some of these results are doubtful; see the notes after them.", "structure": {"cell": {"a": 12.684, "b": 8.04, "c": 13.693, "beta": 111.49}, "sites": [["Sn", "8f", 0.0733, 0.1262, 0.1171], ["Sn", "8f", 0.1624, 0.4364, 0.3721], ["Sn", "8f", 0.1668, 0.1494, 0.8844], ["W", "8f", 0.0792, 0.3689, 0.5913], ["O", "8f", 0.0441, 0.1453, 0.5432], ["O", "8f", 0.0454, 0.4004, 0.0795], ["O", "8f", 0.0634, 0.3568, 0.8799], ["O", "8f", 0.1707, 0.3417, 0.722], ["O", "8f", 0.1869, 0.3926, 0.5307], ["O", "8f", 0.2101, 0.1407, 0.0596]], "relaxed_in": "r²SCAN+rVV10", "starting_structure": "a calculated one from the Materials Project"}, "values": {"sites": {"Sn1": {"Vzz_1e21_V_per_m2": -23.3, "asymmetry": 0.17}, "Sn2": {"Vzz_1e21_V_per_m2": -29.1, "asymmetry": 0.38}, "Sn3": {"Vzz_1e21_V_per_m2": -26.1, "asymmetry": 0.41}, "W": {"Vzz_1e21_V_per_m2": 24.5, "asymmetry": 0.12}, "O1": {"Vzz_1e21_V_per_m2": -3.84, "asymmetry": 0.17, "Vzz_axis": "at 86° to its shortest bond (to W)", "isotope": "17O", "quadrupole_coupling_size_MHz": 2.38, "highest_NQR_line_MHz": 0.709}, "O2": {"Vzz_1e21_V_per_m2": 4.47, "asymmetry": 0.74, "Vzz_axis": "at 23° to its shortest bond (to W)", "isotope": "17O", "quadrupole_coupling_size_MHz": 2.77, "highest_NQR_line_MHz": 0.764}, "O3": {"Vzz_1e21_V_per_m2": -5.49, "asymmetry": 0.1, "Vzz_axis": "at 87° to its shortest bond (to W)", "isotope": "17O", "quadrupole_coupling_size_MHz": 3.4, "highest_NQR_line_MHz": 1.02}, "O4": {"Vzz_1e21_V_per_m2": 1.67, "asymmetry": 0.65, "Vzz_axis": "at 87° to its shortest bond (to W)", "isotope": "17O", "quadrupole_coupling_size_MHz": 1.03, "highest_NQR_line_MHz": 0.29}, "O5": {"Vzz_1e21_V_per_m2": 2.45, "asymmetry": 0.62, "Vzz_axis": "at 38° to its shortest bond (to W)", "isotope": "17O", "quadrupole_coupling_size_MHz": 1.52, "highest_NQR_line_MHz": 0.427}, "O6": {"Vzz_1e21_V_per_m2": 1.25, "asymmetry": 0.83, "Vzz_axis": "at 26° to its shortest bond (to Sn)", "isotope": "17O", "quadrupole_coupling_size_MHz": 0.775, "highest_NQR_line_MHz": 0.211}}}, "ground_state": {"method": "r²SCAN+rVV10", "program": "dft", "energy_above_hull_meV_per_atom": 35, "magnetic_order": "none"}, "notes_on_the_results": {"notes": ["By Löwdin's projections, O1's p orbital along the axis of Vzz holds 1.74 electrons, and the two across it 1.62 each on average; O2's p orbital along the axis of Vzz holds 1.56 electrons, and the two across it 1.71 each on average; O3's p orbital along the axis of Vzz holds 1.79 electrons, and the two across it 1.62 each on average. These counts move charge from anions to cations, so they compare only between sites with like neighbours, and to about 0.03 electron. So small an imbalance says little about the gradient.", "Where the asymmetry is near 1, Vzz's sign and axis say little."]}, "run_times": {"this_property": ["r²SCAN+rVV10 single point with electric field gradients (40 atoms, 60 k-points): 20 s on 16 vCPUs (AMD EPYC).", "r²SCAN+rVV10 single point (40 atoms, 60 k-points): 27 s on 16 vCPUs (AMD EPYC).", "Together these used 13 vCPU-minutes."]}}